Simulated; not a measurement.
{"formula": "YGaO3", "space_group": "Pnma", "property": "point defect", "of": {"defect": "Mg on Y's site"}, "method": {"name": "r²SCAN supercell at one k-point, searched from several starting structures in PBEsol, relaxed in VASP, given its energies by single points in our DFT code, corrected for its size, and set against HSE06's band edges", "program": "VASP 6.6.1 for the supercells' structures, with our DFT code for their energies, our DFT code for the band edges and the permittivity, and pydefect 0.10.1 for the correction", "known_error": "Twenty-four acceptors' levels were 0.26 eV from measured ones on average, and mostly too deep, and localised holes were up to 0.8 eV too deep; formation energies were 0.5 eV off for Schottky and Frenkel pairs, nearly all in halides, and a like calculation of neutral oxygen vacancies was 0.8 eV off. All those tests but the oxygen vacancies' had VASP's energies for the supercells, and not our DFT code's. The cells weren't relaxed again in our DFT code, which would usually change the energies only slightly. A capture's relaxation and emission peak are more sensitive to that."}, "notes": ["Charges from +3 to −1 were calculated, in a supercell of 80 atoms whose images lie 10.5 Å apart. There, at one mean-value k-point, away from Γ, VASP relaxed 14 defect structures with PBEsol, and then, with r²SCAN, the best at each charge that the defect held. A relaxation stops, often at its first step in the second functional, once it is predicted to gain under 4 meV more in the first or 8 meV in the second, and that gain is counted. One that runs out of steps may have up to 50 meV left. The size correction (after Kumagai and Oba) uses a static permittivity of 17.5 to 19.9 by axis.", "The remaining notes are on the crystal's structure and ground state.", "The gap in r²SCAN is typically 20 to 30% too narrow, by our tests."], "caution": "Some of these results are doubtful; see the notes after them.", "structure": {"cell": {"a": 5.536, "b": 7.545, "c": 5.256}, "sites": [["Y", "4c", 0.0671, 0.25, 0.4821], ["Ga", "4a", 0, 0, 0], ["O", "4c", 0.4651, 0.25, 0.6057], ["O", "8d", 0.197, 0.5543, 0.6952]], "relaxed_in": "r²SCAN", "starting_structure": "a calculated one from the Materials Cloud three-dimensional crystals database, as copied in the data set Massive Atomic Diversity"}, "values": {"host_band_gap_eV": 5.82, "stable_charges": null, "transition_levels": [{"charges": "+2/+1", "above_valence_band_eV": null, "below_conduction_band_eV": null}, {"charges": "+1/0", "above_valence_band_eV": null, "below_conduction_band_eV": null}, {"charges": "0/-1", "above_valence_band_eV": 1.04, "below_conduction_band_eV": 4.78, "kind": "hole localised at the defect"}], "formation_energy_with_fermi_level_at_valence_band_top_eV": {"+2": null, "+1": null, "0": 2.41, "-1": 3.44}, "formation_energy_with_fermi_level_in_mid_gap_eV": 0.54, "growth_for_these_energies": {"favours_the_defect": "most", "chemical_potentials_from_elements_at_0_K_eV": {"Mg": -4.85, "Y": -8.03}, "in_equilibrium_with": ["the phases into which the crystal would decompose, in its place", "O₂ gas at 1000 K and 1 bar", "solid Y₃Ga₅O₁₂ from the Materials Project", "solid MgO from the Materials Project"]}, "unpaired_electrons": {"+2": null, "+1": 0, "0": 1, "-1": 0}, "capture_of_a_carrier": {"charge_before": 0, "captures": "electron", "zero_phonon_line_eV": 4.78, "relaxation_energy_eV": 1.36, "mean_phonon_energy_meV": 51, "huang_rhys_factor": 26.4, "classical_barrier_to_nonradiative_capture_eV": 2.15, "emission_peak_if_radiative_eV": 3.42, "emission_width_at_300_K_eV": 0.71}}, "ground_state": {"method": "r²SCAN", "program": "our DFT code", "energy_above_hull_meV_per_atom": 31, "magnetic_order": "none"}, "notes_on_the_results": {"notes": ["Aligned by the mean electrostatic potential, HSE06's valence-band top lies 0.78 eV below r²SCAN's, and its conduction-band bottom 0.24 eV above r²SCAN's, whose gap is 4.80 eV with the supercell's settings. Unless it is said below, a deep level stays put while those edges move, so its depth changes by that edge's shift.", "The formation energies and levels are from single points in our DFT code with r²SCAN, at the same k-point, on the structures that VASP relaxed: the perfect cell's and the defect's at charges of +3, +2, +1 and −1, and also as the trapped hole distorts it. The elements' energies are our DFT code's too, as the chemical potentials are. The structures, the spins, the orbitals that decide which states count and the relaxation that follows a capture are VASP's. So are r²SCAN's own gap and band edges above, and the energy by which the perfect crystal traps a carrier, which therefore compares only roughly with the energies here.", "At the level (0/−1) the hole is localised on a pair of O that were 2.86 Å apart. Its energy is taken from the orbital that it empties, in the distorted cell with that orbital filled, since r²SCAN would spread it out, and moves with the valence-band top from r²SCAN to HSE06.", "At a charge of −1, it has 6 O at 2.01 to 2.78 Å, where Y had 8 O at 2.24 to 2.65 Å (of which 2 O are now 2.83 Å away). At a charge of +2, with one unpaired electron and 78% of the atoms' spin on two O, it has 7 O at 2.06 to 2.85 Å, where Y had 8 O at 2.24 to 2.65 Å (of which 1 O is now 3.05 Å away), and lies 0.5 Å off the site, and one O atom has moved 1.5 Å off its site. At a charge of 0 the defect has the localised hole. It is shared by two O, which close from 2.86 to 2.44 Å and hold 41% of its orbital each.", "These energies put the crystal 31 meV per atom above its competing phases of other formulas, so it is taken as level with them, which narrows the chemical potentials' range or fixes them.", "At a charge of 0 the defect can capture an electron from the conduction-band bottom, which frees 4.78 eV. The atoms then move, by 3.0 amu^½ Å in mass-weighted distance, and give 1.36 eV to phonons, so the emission peaks at 3.42 eV. Of that relaxation, 0.39 eV is the correction for the cell's size, mostly for the ions' polarisation beyond it. The motion and its forces are only those within the cell. By the forces that set off that motion, the phonons' mean energy is 51 meV, and so the Huang–Rhys factor is 26. That makes the band 0.62 eV wide at half its height in the cold, and 0.71 eV at 300 K. The two states' parabolas cross 2.2 eV up, which is the classical barrier to capture without light. Any error in HSE06's gap passes into these energies. Stiff modes rule the phonons' mean energy, so the Huang–Rhys factor is a lower bound. In our tests in GaN, this method's emission peaks were 0.15 to 0.9 eV too low.", "The closed shell at a charge of +1 came out unstable beside a stable open one, from whose structure it wasn't started. So a lower form or spin of it may have been missed, and its energy and levels aren't settled. By this method a hole also traps itself in the perfect crystal, by 0.55 eV, so no more than the rest of its depth binds it to the defect.", "These numbers aren't settled, and are only for information. With the Fermi level at the valence-band top, the formation energy came out at 2.20 eV at a charge of +1.", "O₂ is taken as no richer than at 1000 K and 1 bar, and all else is at 0 K. With the Fermi level less than 2.37 eV below the conduction-band bottom its energy is below zero, so it would form until it had pushed the Fermi level back.", "Its structure at a charge of +1 isn't described here, and may differ by bonds that are broken or made. Only the nearest neighbours are listed, so longer bonds may be left out. HSE06 often makes so wide a gap too narrow, by a few tenths of an eV or, in the widest, by over 2 eV, so levels may lie further from one edge or both than is given, and one just inside the true gap may be missed. The edges' error also passes into the formation energies of charged states, and of those with a shallow or localised carrier.", "With two or more holes, this defect may have a lower structure than the search found, since two O atoms can then bond, and not every pair was tried. So the values that this is likeliest to change aren't given, and the others are for the structures that were found."]}, "run_times": {"this_property": ["Our DFT code, r²SCAN single point, 7 runs: from 10 s (20 atoms, 54 k-points) to 56 s (80 atoms, 1 k-point, spin-polarised, charged cell) on 4 vCPUs, summing to 3.4 min.", "Our DFT code, HSE06 single point with band energies (20 atoms, 24 k-points, bands at 2 k-points): 43 s on 16 vCPUs (AMD EPYC).", "Our DFT code, r²SCAN single point with band energies, 2 runs (20 atoms, 96 k-points): 16 s (bands at 4 k-points) and 23 s (bands at 14 k-points) on 4 vCPUs.", "Our DFT code, r²SCAN DFPT Γ-point phonons, permittivity and Born charges with their ground state (20 atoms, 54 k-points, further k-points of its own for the field's response): 30 s on 16 vCPUs (AMD EPYC).", "pydefect, finite-size charge corrections, 25 runs: 2 to 3 s each on 4 vCPUs (AMD EPYC), summing to 65 s.", "Its runs, timed or not, include those on the perfect crystal, and any on an element, but not those behind its hull of competing phases."]}}